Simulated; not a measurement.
{"formula": "LuAgO2", "space_group": "R-3m", "property": "phonon spectrum", "method": {"name": "harmonic phonons by finite displacements in r²SCAN", "program": "The DFT code for the forces and phonopy 4.13 for the interpolation, with our own scripts for the force constants and sums", "known_error": "In our tests of r²SCAN on insulators without moments, the highest optical frequency at Γ, without any longitudinal shift, was typically 1.3% from the measured one (91 crystals) and the entropy at 298 K 1.2% (62), with nine in ten within about 6 and 4%, but one soft polar mode was 30% too low."}, "notes": ["The force constants are from frozen waves at 8 distinct wavevectors, on a superlattice that is at least 13 Å across.", "The LO–TO splitting is from Born charges and ε∞ found by perturbation theory with r²SCAN.", "The optical frequencies at Γ are without the shift of the longitudinal modes.", "The sums over the modes are given whether or not the crystal survives to each temperature, and leave out anharmonicity and thermal expansion.", "An instability between the calculated wavevectors could be missed, as could a weak one to a uniform strain.", "The Debye temperature is that of a Debye spectrum with the same mean frequency, and can lie far from the usual one, which rests on the sound waves.", "The dispersion's lines are in the reciprocal axes of the conventional cell, and run from Γ up to the wave that doubles the primitive cell. A point with * is interpolated, which is least sure for the lowest branches, and can make a real mode imaginary. At ζ = 0 the longitudinal modes have their shift for that direction.", "Wavevectors q are in the reciprocal axes of the conventional cell.", "The remaining notes are on the crystal's structure and ground state.", "r²SCAN puts Cu's and Ag's filled d levels too high, so such a compound's gap is typically 0.8 to 1.5 eV too narrow, and can close."], "structure": {"cell": {"a": 3.4, "c": 18.7}, "sites": [["Ag", "3a", 0, 0, 0], ["Lu", "3b", 0, 0, 0.5], ["O", "6c", 0, 0, 0.1106]], "relaxed_in": "r²SCAN", "starting_structure": "a calculated one from the Materials Project"}, "values": {"has_imaginary_modes": false, "highest_frequency_cm-1": 661, "optical_frequencies_at_gamma_cm-1": [76, 76, 201, 304, 304, 396, 396, 510, 622], "highest_longitudinal_frequency_at_gamma_cm-1": 639, "frequencies_at_zone_boundary_cm-1": {"q = (0, 0, 3/2)": [22, 22, 66, 66, 127, 170, 286, 286, 407, 407, 599, 661], "q = (0, 1/2, 1)": [36, 60, 72, 111, 141, 219, 355, 367, 370, 457, 546, 550], "q = (1/2, 0, 1/2)": [52, 62, 74, 108, 155, 210, 341, 350, 384, 476, 515, 572]}, "dispersion_cm-1": {"(ζ, 0, 0)": {"ζ = 0": [0, 0, 0, 76, 77, 201, 304, 396, 396, 459, 510, 622], "ζ = 3/8*": [50, 60, 61, 103, 158, 197, 340, 356, 382, 467, 535, 566], "ζ = 3/4": [53, 63, 83, 93, 139, 177, 314, 366, 396, 431, 527, 615], "ζ = 9/8*": [46, 56, 72, 79, 102, 183, 299, 362, 389, 400, 567, 640], "ζ = 3/2": [36, 60, 72, 111, 141, 219, 355, 367, 370, 457, 546, 550]}, "(ζ, ζ, 0)": {"ζ = 0": [0, 0, 0, 76, 77, 201, 304, 396, 396, 459, 510, 622], "ζ = 1/6*": [42, 57, 59, 104, 160, 172, 341, 362, 386, 461, 532, 577], "ζ = 1/4": [51, 54, 66, 132, 164, 190, 340, 373, 386, 472, 540, 544], "ζ = 1/3*": [46, 55, 70, 140, 177, 186, 335, 383, 388, 494, 509, 549], "ζ = 1/2": [36, 60, 72, 111, 141, 219, 355, 367, 370, 457, 546, 550]}, "(0, 0, ζ)": {"ζ = 0": [0, 0, 0, 76, 76, 211, 304, 304, 396, 396, 622, 639], "ζ = 3/8*": [7, 7, 40, 74, 74, 207, 301, 301, 398, 398, 616, 645], "ζ = 3/4*": [14, 14, 71, 71, 77, 197, 294, 294, 402, 402, 607, 653], "ζ = 9/8*": [19, 19, 67, 67, 110, 181, 288, 288, 405, 405, 601, 658], "ζ = 3/2": [22, 22, 66, 66, 127, 170, 286, 286, 407, 407, 599, 661]}}, "density_of_states": {"bin_width_cm-1": 40, "percent_of_modes": [2, 22, 8, 9, 7, 2, 0, 2, 10, 14, 1, 6, 3, 7, 5, 2, 0]}, "mean_frequency_cm-1": 273, "mean_frequency_by_element_cm-1": {"Ag": 103, "Lu": 131, "O": 429}, "debye_temperature_of_the_mean_frequency_K": 523, "widest_gap_cm-1": 67, "branch_groups": [{"branches": 6, "range_cm-1": [0, 219], "kinetic_energy_percent": {"Ag": 48, "Lu": 48}}, {"branches": 4, "range_cm-1": [286, 494], "kinetic_energy_percent": {"O": 96}}, {"branches": 2, "range_cm-1": [508, 661], "kinetic_energy_percent": {"O": 95}}], "zero_point_energy_meV_per_atom": 50.7, "vibrational_free_energy_meV_per_atom": {"50 K": 50, "100 K": 46, "200 K": 29, "298 K": 4, "600 K": -112, "1000 K": -323}, "vibrational_entropy_J_per_K_mol_atoms": {"50 K": 4.6, "100 K": 10.8, "200 K": 20.8, "298 K": 28.5, "600 K": 44.2, "1000 K": 56.6}, "isochoric_heat_capacity_J_per_K_mol_atoms": {"50 K": 6.8, "100 K": 11.4, "200 K": 17.6, "298 K": 20.8, "600 K": 23.7, "1000 K": 24.5}, "isochoric_specific_heat_at_298_K_J_per_g_K": 0.264, "mean_on_site_force_constant_N_per_m": {"Ag": 128, "Lu": 232, "O": 185}, "rms_displacement_along_one_axis_at_298_K_Å": {"Ag": 0.131, "Lu": 0.08, "O": 0.084}, "rms_displacement_along_one_axis_at_0_K_Å": {"Ag": 0.048, "Lu": 0.032, "O": 0.054}, "rms_displacement_by_axis_at_298_K_Å": {"Ag": {"c": 0.077, "perpendicular to c": 0.151}, "Lu": {"c": 0.103, "perpendicular to c": 0.067}, "O": {"c": 0.082, "perpendicular to c": 0.085}}}, "ground_state": {"method": "r²SCAN", "program": "dft", "energy_above_hull_meV_per_atom": 0, "magnetic_order": "none"}, "notes_on_the_results": {"notes": ["The zone's boundary is listed only where a wave doubles the cell. The softest mode there has 85% of its kinetic energy on Lu and 15% on O, and moves the atoms mostly perpendicular to c."]}, "run_times": {"this_property": ["r²SCAN single point, 19 runs: from 10 s (4 atoms, 512 k-points) to 41 s (8 atoms, 256 k-points) on 4 vCPUs (AMD EPYC), summing to 10 min.", "r²SCAN single point, 15 runs (16 atoms, 128 k-points): 16 to 29 s each on 16 vCPUs (AMD EPYC), summing to 5.8 min.", "r²SCAN DFPT permittivity and Born charges with their ground state (4 atoms, 196 k-points, further k-points of its own for the field's response): 17 s on 4 vCPUs (AMD EPYC).", "phonopy, phonon spectrum and thermal properties from given force constants (4 atoms): 2 s on 4 vCPUs (AMD EPYC).", "phonopy, phonon density of states from given force constants (4 atoms): 2 s on 4 vCPUs (AMD EPYC).", "phonopy, phonon dispersion from given force constants (4 atoms): 2 s on 4 vCPUs (AMD EPYC).", "Together these used 2.2 vCPU-hours."]}}